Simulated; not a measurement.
{"material": "LaAlO₃/YAl₀.₇₅Sc₀.₂₅O₃ on LaAlO₃(001)", "family": "junctions of perovskite oxides", "design": {"substrate": "LaAlO3", "face": "001", "first": "LaAlO3", "second": "YAl0.75Sc0.25O3"}, "junction": "LaAlO₃/YAl₀.₇₅Sc₀.₂₅O₃ on LaAlO₃(001)", "structure": "perovskite", "substrate": "LaAlO₃", "face": "(001)", "method": {"program": "dft", "version": "0.2.0 for most permittivities and relaxations of superlattices", "settings": "PAW at 520 eV. Each layer is relaxed in r²SCAN as a strained bulk crystal. Its band edges are those of a dielectric-dependent hybrid, which is PBE0 with its share of exact exchange set once to the inverse of the layer's electronic permittivity in r²SCAN. r²SCAN adds the shifts from a finer k-mesh and from spin–orbit coupling. The potentials at the atoms of an r²SCAN superlattice line up the two layers, whose middles are held while the interfaces relax, and the barriers are the mean of its two interfaces'."}, "check_against_measurements": {"summary": "The barrier for holes was compared with five measured junctions (Schafranek et al., 2011; Treske et al., 2015; Baniecki et al., 2017; Kim et al., 2019; Hoffmann et al., 2026), which are too few for a verdict. Two of the five are photoemission values that their authors think 0.3 and 0.4 eV too small, and two more junctions were left out since laboratories disagree. Its mean error was 0.58 eV in a value, more than the measured values' mean size of 0.34 eV, and 0.43 eV in a change between two junctions, which beats predicting no change (0.73 eV) only through one of the five. Two barriers calculated as 1.1 eV were measured as 0.16 and 0.30 eV, and one calculated as −0.54 eV as 0.15 eV. HSE06, which hadn't been chosen beforehand, did better on the same five, with 0.37 eV in a value and 0.16 eV in a change. The barrier for electrons did worse than predicting no change, with a mean error of 1.2 eV on six junctions, whose values were derived from valence offsets and gaps, or from tunnelling fits that their authors call underestimates (Kim et al., 2017 and 2019; Cho et al., 2021). Alloys and the gaps are unchecked.", "properties": {"barrier for holes": {"bar": "missed, with too few cases, an error in a change of 0.43 eV, against a bar of 0.35 and 0.73 for predicting no change, and an error in a value of 0.58 eV, against a bar of 0.17", "least_change_taken_as_resolved": "0.75 eV"}}, "failed": {"barrier for electrons": "an error in a change of 0.83 eV, against a bar of 0.13 and 0.27 for predicting no change"}}, "warnings": "An alloy is one small ordered cell, the interfaces are undoped, and the atoms don't vibrate. Whether a layer could be grown, or would relax its strain, separate or take another structure, is untested. Each bulk layer keeps a centre of inversion, so a ferroelectric is calculated unpolarised. The superlattice's free planes can polarise. In five junctions with a titanate, barring their moves in the plane changed the r²SCAN line-up by up to 0.05 eV. Relaxed in the DFT code's r²SCAN, eleven alloys' lattice constants lay from 0.1% below to 0.8% above the interpolated ones, so an alloy's strains can be out by that much. Two B cations in equal amounts are in rock-salt order, whose gap may be far from a random alloy's. The layers share an AO plane at one interface and a BO₂ plane at the other, and the barriers are the mean of the two. Those planes leave no charge even where the cations' valences differ, so any electron gas is left out.", "definitions": "The barrier for electrons is the second layer's conduction edge less the first's, and that for holes is the first's valence edge less the second's. Of the four methods, the last is the result, and the only one that the check against measurements speaks of. The substrate only sets the lattice in the plane. Strain is positive under tension, against a lattice that in an alloy is interpolated linearly between calculated ones.", "barriers_from_the_first_layer_into_the_second_eV": {"r²SCAN": {"electrons": 1.221, "holes": -0.032}, "HSE06": {"electrons": 1.546, "holes": -0.024}, "dielectric-dependent hybrid": {"electrons": 1.629, "holes": 0.117}, "that hybrid with spin–orbit coupling": {"electrons": 1.625, "holes": 0.115}}, "calculated_alignment": "straddling (type I)", "layers": [{"material": "LaAlO₃", "is_an_ordered_model_of_an_alloy": false, "strains_along_the_cell_vectors_in_the_plane_percent": [0.0, 0.0], "principal_strains_in_the_plane_percent": [-0.0, -0.0], "strain_along_the_growth_percent": -0.12, "mean_bonds_A": {"Al–O": 1.902}, "mean_B_O_B_angles_degrees": {"in the plane": 171.7, "across the plane": 168.6}, "electronic_permittivity_r2scan": 4.4, "share_of_exact_exchange": 0.227, "orbitals_of_the_edges_r2scan": {"valence": {"O 2p": 0.941, "La 5d": 0.051}, "conduction": {"O 2s": 0.064, "O 2p": 0.017, "La 5d": 0.891, "La 4f": 0.027}}, "gap_eV": {"r²SCAN": 4.238, "HSE06": 5.136, "dielectric-dependent hybrid": 5.679, "that hybrid with spin–orbit coupling": 5.68}, "structure_before_relaxing_A": {"symbols": ["O", "O", "O", "O", "O", "O", "O", "O", "O", "O", "O", "O", "Al", "Al", "Al", "Al", "La", "La", "La", "La"], "cell": [[5.363, 0.0, 0.0], [0.0, 5.363, 0.0], [0.0, 0.0, 7.584]], "positions": [[1.206675, 1.474825, -0.189611], [3.888175, 1.206675, 0.189611], [1.474825, 4.156325, -0.189611], [4.156325, 3.888175, 0.189611], [0.268135, 0.0, 1.896], [2.413365, 2.6815, 1.896], [1.206675, 1.474825, 3.981611], [3.888175, 1.206675, 3.602389], [1.474825, 4.156325, 3.981611], [4.156325, 3.888175, 3.602389], [-0.268135, 0.0, 5.688], [2.949635, 2.6815, 5.688], [0.0, 0.0, 0.0], [2.6815, 2.6815, 0.0], [0.0, 0.0, 3.792], [2.6815, 2.6815, 3.792], [2.6815, 0.0, 1.896], [0.0, 2.6815, 1.896], [2.6815, 0.0, 5.688], [0.0, 2.6815, 5.688]]}, "structure_after_relaxing_A": {"symbols": ["O", "O", "O", "O", "O", "O", "O", "O", "O", "O", "O", "O", "Al", "Al", "Al", "Al", "La", "La", "La", "La"], "cell": [[5.363, 0.0, 0.0], [0.0, 5.363, 0.0], [0.0, 0.0, 7.57505]], "positions": [[1.338779, 1.342792, 7.438268], [4.020279, 1.338708, 0.136782], [1.342721, 4.024292, 7.438268], [4.024221, 4.020208, 0.136782], [0.189403, 0.000193, 1.893763], [2.492097, 2.681693, 1.893763], [1.338779, 1.342792, 3.924307], [4.020279, 1.338708, 3.650743], [1.342721, 4.024292, 3.924307], [4.024221, 4.020208, 3.650743], [5.173597, -0.000193, 5.681288], [2.870903, 2.681307, 5.681288], [0.0, -0.0, 0.0], [2.6815, 2.6815, 0.0], [0.0, -0.0, 3.787525], [2.6815, 2.6815, 3.787525], [2.685952, -0.001027, 1.893763], [-0.004452, 2.680473, 1.893763], [2.677048, 0.001027, 5.681288], [0.004452, 2.682527, 5.681288]]}}, {"material": "YAl₀.₇₅Sc₀.₂₅O₃", "is_an_ordered_model_of_an_alloy": true, "strains_along_the_cell_vectors_in_the_plane_percent": [0.73, 0.73], "principal_strains_in_the_plane_percent": [0.73, 0.73], "strain_along_the_growth_percent": -0.47, "mean_bonds_A": {"Al–O": 1.929, "Sc–O": 2.059}, "mean_B_O_B_angles_degrees": {"in the plane": 149.2, "across the plane": 147.8}, "electronic_permittivity_r2scan": 4.0, "share_of_exact_exchange": 0.25, "orbitals_of_the_edges_r2scan": {"valence": {"O 2p": 0.982, "Y 4d": 0.011}, "conduction": {"O 2s": 0.023, "O 2p": 0.075, "Al 3p": 0.013, "Sc 3d": 0.525, "Y 4d": 0.363}}, "gap_eV": {"r²SCAN": 5.428, "HSE06": 6.657, "dielectric-dependent hybrid": 7.424, "that hybrid with spin–orbit coupling": 7.42}, "structure_before_relaxing_A": {"symbols": ["O", "O", "O", "O", "O", "O", "O", "O", "O", "O", "O", "O", "Al", "Al", "Al", "Sc", "Y", "Y", "Y", "Y"], "cell": [[5.363, 0.0, 0.0], [0.0, 5.363, 0.0], [0.0, 0.0, 7.496101]], "positions": [[1.206675, 1.474825, -0.187409], [3.888175, 1.206675, 0.187409], [1.474825, 4.156325, -0.187409], [4.156325, 3.888175, 0.187409], [0.26814, 0.0, 1.874025], [2.41336, 2.6815, 1.874025], [1.206675, 1.474825, 3.93546], [3.888175, 1.206675, 3.560641], [1.474825, 4.156325, 3.93546], [4.156325, 3.888175, 3.560641], [-0.26814, 0.0, 5.622076], [2.94964, 2.6815, 5.622076], [0.0, 0.0, 0.0], [2.6815, 2.6815, 0.0], [0.0, 0.0, 3.748051], [2.6815, 2.6815, 3.748051], [2.6815, 0.0, 1.874025], [0.0, 2.6815, 1.874025], [2.6815, 0.0, 5.622076], [0.0, 2.6815, 5.622076]]}, "structure_after_relaxing_A": {"symbols": ["O", "O", "O", "O", "O", "O", "O", "O", "O", "O", "O", "O", "Al", "Al", "Al", "Sc", "Y", "Y", "Y", "Y"], "cell": [[5.363, 0.0, 0.0], [0.0, 5.363, 0.0], [-0.019117, -0.044412, 7.493623]], "positions": [[1.093317, 1.519019, 7.125073], [3.802927, 1.10789, 0.378284], [1.540956, 4.210698, 7.11534], [4.250566, 3.79957, 0.36855], [0.517212, 0.141117, 1.843638], [2.164586, 2.831879, 1.766429], [0.974121, 1.546316, 4.120652], [3.806221, 0.982198, 3.359605], [1.537662, 4.33639, 4.134018], [4.369762, 3.772273, 3.372972], [4.826671, -0.185529, 5.649986], [3.179298, 2.48671, 5.727195], [0.0, -0.0, -0.0], [2.6815, 2.6815, -0.0], [-0.009558, -0.022206, 3.746812], [2.671942, 2.659294, 3.746812], [2.740309, -0.275746, 1.82405], [-0.055045, 2.375603, 1.840222], [2.603574, 0.231335, 5.669573], [0.035929, 2.942985, 5.653401]]}}], "superlattice": {"thicknesses_A": {"LaAlO₃": 20.8, "YAl₀.₇₅Sc₀.₂₅O₃": 24.4}, "atoms_held": [1, 3, 6, 8, 11, 14, 17, 20, 23, 26, 29, 31, 34, 36, 39, 42, 45, 48, 51, 53, 56, 59, 63, 66, 70, 73, 76, 79, 82, 85, 89, 92, 95, 98, 102, 105, 108, 111, 115, 118], "structure_before_relaxing_A": {"symbols": ["O", "O", "O", "O", "O", "O", "O", "O", "O", "O", "O", "O", "O", "O", "O", "O", "O", "O", "O", "O", "O", "O", "O", "O", "O", "O", "O", "O", "O", "O", "O", "O", "O", "Al", "Al", "Al", "Al", "Al", "Al", "Al", "Al", "Al", "Al", "Al", "La", "La", "La", "La", "La", "La", "La", "La", "La", "La", "La", "O", "O", "O", "O", "O", "O", "O", "O", "O", "O", "O", "O", "O", "O", "O", "O", "O", "O", "O", "O", "O", "O", "O", "O", "O", "O", "O", "O", "O", "O", "O", "O", "O", "O", "O", "O", "O", "O", "O", "Al", "Al", "Al", "Al", "Al", "Al", "Al", "Al", "Al", "Al", "Sc", "Sc", "Sc", "Y", "Y", "Y", "Y", "Y", "Y", "Y", "Y", "Y", "Y", "Y", "Y", "Y"], "cell": [[5.363, 0.0, 0.0], [0.0, 5.363, 0.0], [-0.06213, -0.144339, 45.185662]], "positions": [[1.276649, 1.198453, 45.04888], [1.338779, 1.342792, 7.438268], [1.338779, 1.342792, 15.013318], [4.020279, 1.338708, 7.711832], [4.020279, 1.338708, 15.286882], [1.280591, 3.879953, 45.04888], [1.342721, 4.024292, 7.438268], [1.342721, 4.024292, 15.013318], [4.024221, 4.020208, 7.711832], [4.024221, 4.020208, 15.286882], [0.189403, 0.000193, 1.893763], [0.189403, 0.000193, 9.468813], [0.189403, 0.000193, 17.043863], [2.492097, 2.681693, 1.893763], [2.492097, 2.681693, 9.468813], [2.492097, 2.681693, 17.043863], [1.338779, 1.342792, 3.924307], [1.338779, 1.342792, 11.499357], [1.338779, 1.342792, 19.074407], [4.020279, 1.338708, 3.650743], [4.020279, 1.338708, 11.225793], [4.020279, 1.338708, 18.800843], [1.342721, 4.024292, 3.924307], [1.342721, 4.024292, 11.499357], [1.342721, 4.024292, 19.074407], [4.024221, 4.020208, 3.650743], [4.024221, 4.020208, 11.225793], [4.024221, 4.020208, 18.800843], [5.173597, -0.000193, 5.681288], [5.173597, -0.000193, 13.256338], [2.870903, 2.681307, 5.681288], [2.870903, 2.681307, 13.256338], [2.870903, 2.681307, 20.831388], [0.0, 0.0, -0.0], [0.0, 0.0, 7.57505], [0.0, 0.0, 15.1501], [2.6815, 2.6815, 7.57505], [2.6815, 2.6815, 15.1501], [0.0, 0.0, 3.787525], [0.0, 0.0, 11.362575], [0.0, 0.0, 18.937625], [2.6815, 2.6815, 3.787525], [2.6815, 2.6815, 11.362575], [2.6815, 2.6815, 18.937625], [2.685952, -0.001027, 1.893763], [2.685952, -0.001027, 9.468813], [2.685952, -0.001027, 17.043863], [5.358548, 2.680473, 1.893763], [-0.004452, 2.680473, 9.468813], [-0.004452, 2.680473, 17.043863], [2.677048, 0.001027, 5.681288], [2.677048, 0.001027, 13.256338], [0.004452, 2.682527, 5.681288], [0.004452, 2.682527, 13.256338], [0.004452, 2.682527, 20.831388], [1.107655, 1.552328, 22.336243], [1.088538, 1.507916, 29.829866], [1.069421, 1.463504, 37.323489], [3.798148, 1.096787, 23.083077], [3.779031, 1.052375, 30.5767], [3.759914, 1.007963, 38.070323], [3.802927, 1.10789, 0.378284], [1.555294, 4.244007, 22.32651], [1.536177, 4.199595, 29.820133], [1.51706, 4.155183, 37.313756], [4.245787, 3.788467, 23.073343], [4.22667, 3.744055, 30.566966], [4.207553, 3.699643, 38.060589], [4.250566, 3.79957, 0.36855], [0.512433, 0.130014, 24.548431], [0.493316, 0.085602, 32.042054], [0.474199, 0.04119, 39.535677], [2.159807, 2.820776, 24.471222], [2.14069, 2.776364, 31.964845], [2.121573, 2.731952, 39.458468], [0.969342, 1.535213, 26.825445], [0.950225, 1.490801, 34.319068], [0.931108, 1.446389, 41.812691], [3.801442, 0.971095, 26.064398], [3.782325, 0.926683, 33.558021], [3.763208, 0.882271, 41.051644], [1.532883, 4.325287, 26.838811], [1.513766, 4.280875, 34.332434], [1.494649, 4.236463, 41.826057], [4.364983, 3.76117, 26.077765], [4.345866, 3.716758, 33.571388], [4.326749, 3.672346, 41.065011], [4.841009, 5.21078, 20.861156], [4.821892, 5.166368, 28.354779], [4.802775, 5.121956, 35.848402], [4.783658, 5.077544, 43.342025], [3.174519, 2.475607, 28.431988], [3.155402, 2.431195, 35.925611], [3.136285, 2.386783, 43.419234], [-0.004779, -0.011103, 22.704793], [-0.023896, -0.055515, 30.198416], [-0.043013, -0.099927, 37.692039], [2.676721, 2.670397, 22.704793], [2.657604, 2.625985, 30.198416], [2.638487, 2.581573, 37.692039], [2.6815, 2.6815, -0.0], [-0.014337, -0.033309, 26.451605], [-0.033454, -0.077721, 33.945228], [-0.052571, -0.122133, 41.438851], [2.667163, 2.648191, 26.451605], [2.648046, 2.603779, 33.945228], [2.628929, 2.559367, 41.438851], [2.73553, 5.076151, 24.528843], [2.716413, 5.031739, 32.022466], [2.697296, 4.987327, 39.516089], [5.303176, 2.3645, 24.545015], [5.284059, 2.320088, 32.038638], [5.264942, 2.275676, 39.532261], [2.617912, 0.264644, 20.880743], [2.598795, 0.220232, 28.374366], [2.579678, 0.17582, 35.867989], [2.560561, 0.131408, 43.361612], [0.03115, 2.931882, 28.358194], [0.012033, 2.88747, 35.851817], [-0.007084, 2.843058, 43.34544]]}, "structure_after_relaxing_A": {"symbols": ["O", "O", "O", "O", "O", "O", "O", "O", "O", "O", "O", "O", "O", "O", "O", "O", "O", "O", "O", "O", "O", "O", "O", "O", "O", "O", "O", "O", "O", "O", "O", "O", "O", "Al", "Al", "Al", "Al", "Al", "Al", "Al", "Al", "Al", "Al", "Al", "La", "La", "La", "La", "La", "La", "La", "La", "La", "La", "La", "O", "O", "O", "O", "O", "O", "O", "O", "O", "O", "O", "O", "O", "O", "O", "O", "O", "O", "O", "O", "O", "O", "O", "O", "O", "O", "O", "O", "O", "O", "O", "O", "O", "O", "O", "O", "O", "O", "O", "Al", "Al", "Al", "Al", "Al", "Al", "Al", "Al", "Al", "Al", "Sc", "Sc", "Sc", "Y", "Y", "Y", "Y", "Y", "Y", "Y", "Y", "Y", "Y", "Y", "Y", "Y"], "cell": [[5.363, 0.0, 0.0], [0.0, 5.363, 0.0], [-0.06213, -0.144339, 45.185662]], "positions": [[1.103097, 1.38974, 44.88565], [1.338779, 1.342792, 7.438268], [1.358793, 1.323772, 15.010116], [4.020279, 1.338708, 7.711832], [4.038754, 1.358796, 15.307405], [1.440977, 4.071084, 44.882542], [1.342721, 4.024292, 7.438268], [1.320816, 4.002699, 14.999697], [4.024221, 4.020208, 7.711832], [4.006217, 4.037896, 15.300449], [0.256135, 0.023691, 1.873493], [0.189403, 0.000193, 9.468813], [0.232477, -0.002271, 17.062934], [2.428039, 2.711539, 1.875416], [2.492097, 2.681693, 9.468813], [2.447666, 2.706565, 17.066165], [1.366039, 1.312538, 3.946643], [1.338779, 1.342792, 11.499357], [1.298037, 1.402148, 19.151546], [4.036992, 1.350579, 3.637092], [4.020279, 1.338708, 11.225793], [3.960512, 1.277618, 18.752188], [1.317712, 3.993604, 3.949696], [1.342721, 4.024292, 11.499357], [1.467245, 4.152615, 19.203195], [4.008699, 4.030278, 3.640294], [4.024221, 4.020208, 11.225793], [4.112339, 3.950861, 18.753838], [5.163645, -1.3e-05, 5.68059], [5.173597, -0.000193, 13.256338], [2.881352, 2.679243, 5.681763], [2.870903, 2.681307, 13.256338], [2.989042, 2.555684, 20.83639], [-0.043261, 0.044969, -0.032513], [-0.0, 0.0, 7.57505], [0.007266, -0.003227, 15.157912], [2.6815, 2.6815, 7.57505], [2.673964, 2.68367, 15.156432], [0.008037, -0.0068, 3.784873], [-0.0, 0.0, 11.362575], [-0.011623, 0.01535, 18.969744], [2.674224, 2.674813, 3.789482], [2.6815, 2.6815, 11.362575], [2.705822, 2.708207, 18.961885], [2.68717, -0.038378, 1.919254], [2.685952, -0.001027, 9.468813], [2.690242, -0.009028, 17.063409], [5.353328, 2.645125, 1.907021], [-0.004452, 2.680473, 9.468813], [-0.01155, 2.666497, 17.032045], [2.678282, -0.004322, 5.687628], [2.677048, 0.001027, 13.256338], [0.003795, 2.677003, 5.685265], [0.004452, 2.682527, 13.256338], [0.025982, 2.781807, 20.813741], [1.201977, 1.481206, 22.417386], [1.088538, 1.507916, 29.829866], [1.069453, 1.464231, 37.321185], [3.861053, 1.14073, 23.013677], [3.779031, 1.052375, 30.5767], [3.760141, 1.010781, 38.068379], [3.848969, 1.178417, 0.250824], [1.596432, 4.253949, 22.336587], [1.536177, 4.199595, 29.820133], [1.516055, 4.156686, 37.310021], [4.253019, 3.803219, 23.022158], [4.22667, 3.744055, 30.566966], [4.207088, 3.70297, 38.059418], [4.191166, 3.874622, 0.231355], [0.507068, 0.10812, 24.556764], [0.493316, 0.085602, 32.042054], [0.477235, 0.044675, 39.534245], [2.181894, 2.835348, 24.461558], [2.14069, 2.776364, 31.964845], [2.116802, 2.738821, 39.451352], [0.964815, 1.541238, 26.808371], [0.950225, 1.490801, 34.319068], [0.92704, 1.458893, 41.811993], [3.801352, 0.973979, 26.033914], [3.782325, 0.926683, 33.558021], [3.762756, 0.887336, 41.043228], [1.529873, 4.323625, 26.847245], [1.513766, 4.280875, 34.332434], [1.503173, 4.248462, 41.833136], [4.370144, 3.75912, 26.070186], [4.345866, 3.716758, 33.571388], [4.333845, 3.673572, 41.065492], [4.954722, 5.344036, 20.848655], [4.818718, 5.169788, 28.349365], [4.802775, 5.121956, 35.848402], [4.813604, 5.106376, 43.306039], [3.175332, 2.47381, 28.426965], [3.155402, 2.431195, 35.925611], [3.099843, 2.412425, 43.392359], [0.048954, -0.032891, 22.706355], [-0.023896, -0.055515, 30.198416], [-0.041757, -0.09792, 37.689794], [2.670823, 2.66668, 22.678364], [2.657604, 2.625985, 30.198416], [2.636682, 2.584367, 37.689198], [2.718487, 2.716588, -0.000958], [-0.014394, -0.036252, 26.444308], [-0.033454, -0.077721, 33.945228], [-0.046072, -0.114909, 41.431867], [2.671095, 2.658895, 26.442562], [2.648046, 2.603779, 33.945228], [2.623334, 2.562636, 41.428337], [2.742946, 5.099928, 24.470601], [2.716413, 5.031739, 32.022466], [2.699966, 4.99134, 39.513733], [5.313579, 2.361512, 24.552227], [5.284059, 2.320088, 32.038638], [5.261706, 2.278894, 39.52963], [2.661252, 0.197222, 20.791396], [2.59715, 0.221325, 28.371444], [2.579678, 0.17582, 35.867989], [2.570633, 0.127175, 43.379338], [0.034492, 2.933421, 28.35399], [0.012033, 2.88747, 35.851817], [-0.019657, 2.845621, 43.342987]]}}, "run_times": ["r²SCAN relaxation of a strained layer in the DFT code, 4 runs (20 atoms): 16 to 57 s each on 16 vCPUs (AMD EPYC, Intel Xeon).", "r²SCAN bands and permittivity of a strained layer in the DFT code, 2 runs (20 atoms): 64 to 68 s each on 16 vCPUs (AMD EPYC).", "r²SCAN, HSE06, dielectric-dependent hybrid and spin–orbit levels of a strained layer in the DFT code, 2 runs (20 atoms): 105 to 129 s each on 16 vCPUs (AMD EPYC).", "r²SCAN relaxation of the superlattice (120 atoms): 274 s on 16 vCPUs (Intel Xeon)."]}